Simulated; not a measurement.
{"formula": "Zr2Ag4Zn3", "space_group": "Fmmm", "property": "orbital make-up of the electronic states", "method": {"name": "r²SCAN, with Löwdin's projections of the states", "program": "our DFT code", "known_error": "In our tests on 61 crystals, our DFT code and VASP agreed within 0.05 eV on a centre and 1 point on a share nine times in ten, but another choice of orbitals often changes a share by 10 to 60% of itself, and typically moves a centre by 0.1 eV, or by 0.3 for an early metal's d and 0.7 for a metal's p."}, "notes": ["Our DFT code projects the states on free atoms' orbitals, made orthogonal by Löwdin's method, and our own script averages over energy, so counts and shares are approximate.", "A shell's centre is the mean energy of the middle 80% of its filled states, over all its element's atoms, and its marks are the means around their 10% and 90% points. Its count includes its share of the bonds, so a formally empty shell has one too.", "In our tests against measurement (in arXiv:1505.05245 and arXiv:2007.11150), r²SCAN put the d states of Zn and Cd 1.6 to 3.2 eV too high.", "Energies are from the Fermi level, and states are counted down to −12 eV, or −17 for Zr 4d and Zn 3d. A shell may have gaps between its marks, so its centre is a mean and needn't be a level. Weight in a distant band can pull a mark far out, and the centre too.", "Densities of states are of both spins, and are converged to about 5%, except beside narrow peaks and in dips. Those at the Fermi level are averaged over about 0.1 eV, so beside a steep edge they take in its tail.", "The rest of the states lies in shells that aren't named, such as most elements' outer s, or in no orbital, as between the atoms. Most metals' empty p shells aren't projected on, so their neighbours' counts and shares take in part of that weight."], "values": {"filled_shells": {"Zr 4d": {"electrons_per_atom": 3.4, "centre_eV": -1.91, "lower_mark_eV": -6.0, "upper_mark_eV": -0.3}, "Ag 4d": {"electrons_per_atom": 9.8, "centre_eV": -5.27, "lower_mark_eV": -6.3, "upper_mark_eV": -4.1}, "Zn 3d": {"electrons_per_atom": 10.0, "centre_eV": -7.54, "lower_mark_eV": -8.1, "upper_mark_eV": -6.8}}, "states_at_the_fermi_level_per_eV_per_atom": 0.43, "mean_states_per_eV_per_atom_in_ranges_from_the_fermi_level": {"−1.5 to 0 eV": 0.5, "−0.3 to 0 eV": 0.44, "0 to 0.3 eV": 0.35, "0 to 1.5 eV": 0.45}, "shares_at_the_fermi_level_percent": {"Zr 4d": 57, "Ag 4d": 5, "Zn 3d": 1, "the rest": 38}, "states_at_the_fermi_level_per_eV_per_atom_of_its_element": {"Zr 4d": 1.11, "Ag 4d": 0.046, "Zn 3d": 0.012}}, "structure": {"cell": {"a": 5.006, "b": 8.999, "c": 13.497}, "sites": [["Zr", "8i", 0, 0, 0.3777], ["Ag", "16m", 0, 0.1573, 0.1736], ["Zn", "4a", 0, 0, 0], ["Zn", "8e", 0.25, 0.25, 0]], "relaxed_in": "r²SCAN", "starting_structure": "a guess, made by putting other elements into another crystal's structure, and relaxing or resizing it with learned potentials"}, "ground_state": {"method": "r²SCAN", "program": "our DFT code", "energy_above_hull_meV_per_atom": 3, "magnetic_order": "none"}, "notes_on_the_results": {"notes": ["Within 1.5 eV of the Fermi level the density of states, per eV and atom and averaged over about 0.1 eV, is highest (0.76) at the upper end of that range. Within 1.5 eV of the Fermi level it is lowest (0.34) at +0.25 eV."]}, "run_times": {"this_property": ["Our DFT code, r²SCAN single point with density of states (9 atoms, 9×9×9 k-mesh, 16×16×16 k-mesh for the density of states): 38 s on 16 vCPUs (AMD EPYC)."]}}